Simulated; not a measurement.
{"formula": "In2SnSe4", "space_group": "C2/m", "property": "Bader charges", "method": {"name": "r²SCAN+rVV10, with Bader's analysis of the density", "program": "our DFT code", "known_error": "In our tests on over 100 crystals, our DFT code's and VASP's mean charges of an element differed by 0.01 e in the median, and by about 0.3 e at most, in perchlorates, where our DFT code's match a calculation with all the electrons."}, "notes": ["A Bader charge is not an oxidation state: in a salt it's usually smaller, and in an alloy it also counts how the atoms share the space.", "Our own script averages the atoms' charges, and gives any maximum of the density on a bond between two like atoms of a non-metal or metalloid to those atoms.", "Electrons between the atoms, as in an electride, count as an atom's unless the density has a maximum there.", "The values leave out spin–orbit coupling."], "caution": "The crystal's structure or ground state is in some doubt; see the notes after the results.", "structure": {"cell": {"a": 14.916, "b": 4.05, "c": 6.808, "beta": 113.47}, "sites": [["In", "4i", 0.2659, 0, 0.2827], ["Sn", "2a", 0, 0, 0], ["Se", "4i", 0.1302, 0, 0.4623], ["Se", "4i", 0.3563, 0, 0.0085]], "relaxed_in": "r²SCAN+rVV10", "starting_structure": "a calculated one from the Alexandria database"}, "values": {"mean_charges_e": {"In": 1.22, "Sn": 1.0, "Se": -0.86}, "mean_basin_volumes_Å3": {"In": 17.1, "Sn": 23.5, "Se": 32.6}}, "ground_state": {"method": "r²SCAN+rVV10", "program": "our DFT code", "energy_above_hull_meV_per_atom": 38, "magnetic_order": "none"}, "notes_on_the_results": {"notes": ["The remaining notes are on the crystal's structure and ground state.", "The ground state's bands, in r²SCAN+rVV10, touch or overlap only slightly, and that functional can close a real gap."]}, "run_times": {"this_property": ["Our DFT code, r²SCAN+rVV10 single point with Bader charges (7 atoms, 480 k-points): 13 s on 16 vCPUs (AMD EPYC)."]}}